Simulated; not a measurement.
{"what": "the O 1s and Ge 2p XPS lines at a defect", "defect": "interstitial H", "place": "2.4 Å into the amorphous GeO₂ from interface 1, Ge(001) under GeO₂", "stack": "GeO₂ on Ge(001)", "series": ["XPS lines: interstitial H in a stack of GeO₂ on Ge(001), by its depth at interface 1, Ge(001) under GeO₂"], "model": "The clean cell has 193 atoms and is 11.4 × 11.4 Å in the plane. It repeats 18 Å of Ge and 11 Å of amorphous GeO₂, with no vacuum. In the plane the Ge has r²SCAN's lattice constant (a = 5.677 Å). The film is one small, fully bonded network of about 3.6 g/cm³, which stands in for the glass. The channel's atoms with one, two and three bonds to O number 4, 4 and 0 at interface 1, and 1, 4 and 3 at interface 2. The cell is one of 48 networks that were annealed by switching bonds under a model of springs, with six H atoms on chosen sorts of site. The learned potential PET-MAD relaxed the lowest, and r²SCAN chose among eight for a low energy, a clean gap, a small field in the channel and a usual density. The cell was aged until 47 anneals and pushes with PET-MAD proposed nothing that r²SCAN put 0.01 eV lower. r²SCAN then relaxed its atoms and its period. A real interface has many local structures, and this is only one.", "method": "XPS binding energies by ΔSCF in VASP 6.6.1, with plane waves to 420 eV and PAW potentials, in the screened hybrid HSE06, the meta-GGA r²SCAN and the GGA PBEsol, each self-consistent. A binding energy is the total energy with one core electron taken from one atom, less the ground state's, with the atoms held. The valence electrons relax about the hole. The hole is spherical and has no spin, and the other core electrons are frozen, so there are no multiplets, spin–orbit splittings, satellites or widths. The structures were relaxed beforehand in our DFT code's HSE06. The runs have the one k-point (¼, ¼, ¼). The electron leaves the cell, and the hole's periodic images are removed by this study's own solution of Komsa and Pasquarello's model, with the layers' calculated optical permittivities. That leaves a lone hole at its nearest interface, with the thick layer on each side going on for ever, and with any layer of under 8.5 Å between them as it is. No layer has free carriers. The defect has the lowest form that a search found near its site, from starts that were built by rule or proposed by learned potentials. It's named as it was built, and its bonds show what it became. Only a few of the added and near atoms have a hole. Most near ones were picked for a bond to an added atom or for the largest change of their potential in our DFT code, so they aren't typical. Each charge has the spin that a search for lower electronic states found in our DFT code, and keeps it with the hole. Of the charges that stayed at the defect, those given are up to three that HSE06 has lowest as the Fermi level crosses the gap of Ge, with the one at its top, and the neutral one of a bare O vacancy. None under −4 was tried, and those over +4 only for some impurities and added protons. The defect's own images are removed by that model too, with static permittivities, and its cell is lined up with the clean stack at the far atoms. The PAW files are Ge_d_GW, H and O. VASP's warning from BRMIX comes once, as a charged cell's run starts from neutral atoms' densities, and is harmless there. Where mixing didn't settle, a run went on by direct minimisation, and any error from FEXCP is that first try's.", "known_errors": "Against measurements, this study's HSE06 values (r²SCAN's at metals) were off on average by 0.32 eV (28.4%) in 55 shifts of atoms at interfaces or defects (with the right sign in 50 of the 51 of 0.3 eV or more), 0.33 eV (12.1%) in 16 shifts between layers (with the right sign in 16 of the 16 of 0.3 eV or more) and 0.42 eV (42% of a typical shift of 1 eV) in 38 lines counted from another element's or from a metal's Fermi level. Our marks are 25% with nine right signs in ten for each of the first two groups, and 0.5 eV for the third. By those, the first misses. Without GeO₂'s values, whose miss led us to change Ge's PAW file, the first group was 0.29 eV (26.6%) off, and the first misses. 49 more measured values have no calculated one. A measured peak's assignment to a bonding is itself often inferred, and some were measured on another shell, as Ga's and Ge's 3d. Of the shifts in the first two groups, O's 12 were 0.50 eV (32.1%) off; Ge's 5 were 0.70 eV (39%) off, too small. As a test of the frozen core, HSE06's shifts between gas molecules were set against all-electron ΔSCF in PySCF: O 1s was, on average over 15 shifts, 0.02 eV (1%) off; Ge 2p was, on average over 4 shifts, 0.04 eV (1%) too large. In r²SCAN, a cell of twice the area moved six shifts in three clean stacks by up to 0.04 eV (4% of a shift of 1 eV), and a 4 × 4 mesh of k-points by up to 0.01. A shift between two layers includes this model's interface dipole. Its error can only be judged from the band offsets, which have the functional's own error too. In our DFT code's HSE06 its barrier for holes from Ge into amorphous GeO₂, as a mean over its interfaces, is 0.64 eV (16%) under the median of 3 laboratories' measurements, which span 0.9 eV. Over this study's defects the size checks average 0.02, 0.03 and 0.07 eV at charges 0, ±1 and ±2 (about 9, 3 and 6% of the initial-state changes), though far-reaching forms have none. At ±3 and ±4, where few have one, the correction for the defect's images averages 0.4 eV (25%). No higher charge has one, so those are the least sure. ", "notes": ["With the defect in charge 0, the H is no atom or hydride, but still a proton on an anion, and each electron beyond charge +1 lies on the stack's own atoms beside it.", "With the defect in charge −1, the H is no atom or hydride, but still a proton on an anion, and each electron beyond charge +1 lies on the stack's own atoms beside it; O145 lies 1.4 Å from its own site in the clean stack.", "The Fermi levels given are this cell's. With the changes of HSE06's energies in a cell of twice the area, another charge is the lowest over 13% of the gap.", "An unpaired electron splits the lines of the atoms that it lies on, and the values are of the mean.", "A hole and its periodic images can pull an empty level under the filled ones, and the lowest state then has electrons in that level, which sudden photoemission need not put there. Where that happened or was likely, or the run didn't settle, the value is instead that of the state which direct minimisation reaches from the ground state's orbitals, with no empty bands, of which VASP warns. That is so in HSE06 and r²SCAN for Ge125 in the clean stack, and in PBEsol for Ge124 in the clean stack and O166 in the clean stack.", "No value is given where the hole pulls an empty level under the filled ones, and draws electrons into it, which sudden photoemission need not do. That is so in PBEsol for Ge125 in the clean stack and O145 in charge 0, and in r²SCAN and PBEsol for Ge92 in charge 0.", "No value is given where it wasn't run, as r²SCAN's hole had drawn electrons into an empty level. That is so in HSE06 for Ge92 in charge 0."], "conventions": "A shift is positive where the binding energy is higher, and counts from a layer's mean line in the clean stack: O 1s from that of the amorphous GeO₂ and Ge 2p from that of the Ge. A mean line is that of the layer's regular inner atoms, with their mean initial state and the mean screening of up to three of them. A shift's initial-state part is that of the core's Kohn–Sham level in the ground state, and its final-state part is the rest, which comes from how the hole is screened. Each binding energy is calculated as a difference from the same line in a gas, and put on an absolute scale by the measured O 1s at 539.9 eV in H₂O (as given in Huang, J. Chem. Theory Comput., 20, 7990, 2024). A shift uses no measured value. The valence edge of Ge is its bulk's, at the layer's middle in the clean stack, in each functional's own bands, and a crystal's includes spin–orbit coupling. Its distance from this cell's last filled level is our DFT code's, with r²SCAN's for PBEsol. A measurement from the Fermi level is higher by that level's height over the edge. An IAO charge is an atom's charge in our DFT code's intrinsic atomic orbitals, in HSE06, without the hole. Atoms keep their numbers in the clean stack. A depth counts from the plane that divides two layers, which an interface's own atoms can lie on either side of. Both interfaces are Ge(001) under GeO₂. Added atoms follow the last. A change is an atom's binding energy with the defect, less its own in the clean stack. Places in Å count from the defect's centre, with z across the layers. A size check is what a cell of twice the area, relaxed again, would add to a line's initial-state part, going by the potential at that atom in our DFT code's HSE06. The values don't include it.", "mean_lines_of_the_clean_stack": [{"line": "Ge 2p", "layer": "Ge", "inner_atoms": 65, "of_which_a_hole_counts_in_the_mean": 1, "shift_eV": "the zero", "Ge 2p binding energy from the valence edge of Ge, less that of gaseous GeH₄ from the vacuum, eV": {"HSE06": -7.53, "r²SCAN": -7.45, "PBEsol": -7.22}, "standard_deviation_of_their_initial_state_shifts_in_PBEsol_eV": 0.04, "slope_of_the_layer's_initial_state_shifts_along_z_in_PBEsol_eV_per_nm": -0.03, "part of the line that is screening by the other layers, in the continuum model, eV": 0.02}, {"line": "Ge 2p", "layer": "amorphous GeO₂", "inner_atoms": 11, "of_which_a_hole_counts_in_the_mean": 3, "shift_eV": {"HSE06": 2.38, "r²SCAN": 2.33, "PBEsol": 2.14}, "Ge 2p binding energy from the valence edge of Ge, less that of gaseous GeH₄ from the vacuum, eV": {"HSE06": -5.15, "r²SCAN": -5.12, "PBEsol": -5.09}, "standard_deviation_of_their_initial_state_shifts_in_PBEsol_eV": 0.16, "slope_of_the_layer's_initial_state_shifts_along_z_in_PBEsol_eV_per_nm": -0.06, "part of the line that is screening by the other layers, in the continuum model, eV": -0.22}, {"line": "O 1s", "layer": "amorphous GeO₂", "inner_atoms": 24, "of_which_a_hole_counts_in_the_mean": 3, "shift_eV": "the zero", "O 1s binding energy from the valence edge of Ge, eV": {"HSE06": 531.34, "r²SCAN": 531.52, "PBEsol": 531.73}, "standard_deviation_of_their_initial_state_shifts_in_PBEsol_eV": 0.15, "slope_of_the_layer's_initial_state_shifts_along_z_in_PBEsol_eV_per_nm": -0.06, "part of the line that is screening by the other layers, in the continuum model, eV": -0.24}], "the_same_atoms_in_the_clean_stack": [{"atom": "O145", "place": "0.8 Å into the amorphous GeO₂ from interface 1", "bonds_angstrom": {"Ge126": 1.758, "Ge92": 1.826}, "bond_angles_degrees": [129], "iao_charge": -0.81, "O 1s shift, eV": {"HSE06": -0.55, "r²SCAN": -0.57, "PBEsol": -0.54}, "parts_of_PBEsol's_shift_eV": {"initial_state": 0.32, "final_state": -0.86}}, {"atom": "Ge92", "place": "0.5 Å into the Ge from interface 1", "bonds_angstrom": {"O145": 1.826, "Ge97": 2.459, "Ge83": 2.501, "Ge84": 2.53}, "iao_charge": 0.45, "Ge 2p shift, eV": {"HSE06": 0.65, "r²SCAN": 0.6, "PBEsol": 0.52}, "parts_of_PBEsol's_shift_eV": {"initial_state": 0.27, "final_state": 0.25}}], "with_the_defect": [{"charge": "0", "net_spin_moment_mu_B": 1, "hirshfeld_spins_in_dft's_HSE06": {"Ge92": 0.5}, "Fermi levels at which our DFT code's HSE06 has it lowest of the charges that stayed at the defect, in eV over the valence edge of Ge where that layer comes nearest, in a gap of 0.67 eV": [0.0, 0.02], "place": "2.4 Å into the amorphous GeO₂ from interface 1", "new_bonds_angstrom": {"O145–H194": 0.97}, "broken_bonds_angstrom": {"Ge92–O145": 3.16}, "atoms_with_a_hole": [{"atom": "O145", "which": "bonded to the added H", "place": "1.9 Å into the amorphous GeO₂ from interface 1", "bonds_angstrom": {"H194": 0.965, "Ge126": 1.738}, "bond_angles_degrees": [117], "iao_charge": -0.79, "O 1s shift, eV": {"HSE06": 0.6, "r²SCAN": 0.58}, "change_eV": {"HSE06": 1.15, "r²SCAN": 1.15}, "size_check_eV": -0.07}, {"atom": "Ge92", "which": "3.9 Å from the defect's centre", "place": "0.8 Å into the Ge from interface 1", "bonds_angstrom": {"Ge83": 2.45, "Ge84": 2.452, "Ge97": 2.462}, "bond_angles_degrees": [104, 106, 111], "iao_charge": 0.01, "size_check_eV": -0.03}], "near_atoms_angstrom": {"H194": [0.0, 0.0, 0.0], "O145": [-0.29, 0.77, -0.5], "O144": [1.25, -1.85, 0.11], "Ge126": [-1.6, 1.71, 0.16], "H99": [-1.73, -0.1, -2.06], "O148": [-1.49, -2.56, 0.02], "O137": [-2.29, -0.76, 1.91], "O147": [-1.54, 1.88, 1.89], "O167": [3.05, 0.07, 0.73], "Ge115": [0.13, -3.17, -0.18], "Ge119": [2.94, -1.65, 0.52], "O156": [-3.19, 1.15, -0.36], "O141": [-1.4, 3.29, -0.55], "Ge129": [-2.17, 0.63, 2.93], "Ge117": [-2.79, -2.21, 1.12], "O170": [2.06, -1.74, -2.67], "Ge92": [0.55, 2.32, -3.12]}, "PBEsol's initial-state changes of the near atoms' lines, with no hole, eV": {"O145 1s": -0.1, "O144 1s": 0.34, "Ge126 2p": -0.22, "O148 1s": 0.12, "O137 1s": 0.18, "O147 1s": -0.15, "O167 1s": 0.04, "Ge115 2p": 0.1, "Ge119 2p": 0.17, "O156 1s": -0.14, "O141 1s": 0.08, "Ge129 2p": -0.04, "Ge117 2p": 0.18, "O170 1s": 0.04, "Ge92 2p": -0.5}}, {"charge": "−1", "net_spin_moment_mu_B": 0, "Fermi levels at which our DFT code's HSE06 has it lowest of the charges that stayed at the defect, in eV over the valence edge of Ge where that layer comes nearest, in a gap of 0.67 eV": [0.02], "place": "2.6 Å into the amorphous GeO₂ from interface 1", "new_bonds_angstrom": {"O145–H194": 0.96}, "broken_bonds_angstrom": {"Ge92–O145": 3.04}, "atoms_with_a_hole": [{"atom": "O145", "which": "bonded to the added H", "place": "2.0 Å into the amorphous GeO₂ from interface 1", "bonds_angstrom": {"H194": 0.963, "Ge126": 1.734}, "bond_angles_degrees": [117], "iao_charge": -0.79, "O 1s shift, eV": {"HSE06": 0.28, "r²SCAN": 0.3, "PBEsol": 0.29}, "parts_of_PBEsol's_shift_eV": {"initial_state": -0.01, "final_state": 0.3}, "change_eV": {"HSE06": 0.83, "r²SCAN": 0.87, "PBEsol": 0.83}, "parts_of_PBEsol's_change_eV": {"initial_state": -0.33, "final_state": 1.16}, "size_check_eV": -0.09}, {"atom": "Ge92", "which": "3.9 Å from the defect's centre", "place": "0.6 Å into the Ge from interface 1", "bonds_angstrom": {"Ge83": 2.487, "Ge84": 2.497, "Ge97": 2.505}, "bond_angles_degrees": [93, 97, 98], "iao_charge": -0.14, "Ge 2p shift, eV": {"HSE06": -1.08, "r²SCAN": -1.05, "PBEsol": -0.91}, "parts_of_PBEsol's_shift_eV": {"initial_state": -1.0, "final_state": 0.09}, "change_eV": {"HSE06": -1.73, "r²SCAN": -1.65, "PBEsol": -1.43}, "parts_of_PBEsol's_change_eV": {"initial_state": -1.27, "final_state": -0.16}, "size_check_eV": -0.06}], "near_atoms_angstrom": {"H194": [0.0, 0.0, 0.0], "O145": [-0.18, 0.79, -0.53], "O144": [1.41, -1.8, -0.1], "Ge126": [-1.49, 1.79, -0.01], "H99": [-1.6, -0.04, -2.24], "O148": [-1.32, -2.48, -0.16], "O137": [-2.16, 1.7], "O147": [-1.48, 2.0, 1.73], "Ge115": [0.29, -3.11, -0.41], "O167": [3.23, 0.12, 0.51], "O156": [-3.08, 1.24, -0.55], "Ge119": [3.1, -1.6, 0.28], "Ge129": [-2.07, 0.72, 2.73], "Ge117": [-2.64, -2.13, 0.91], "O141": [-1.25, 3.37, -0.71], "Ge92": [0.43, 2.14, -3.18], "O170": [2.23, -1.66, -2.91]}, "PBEsol's initial-state changes of the near atoms' lines, with no hole, eV": {"O145 1s": -0.33, "O144 1s": 0.13, "Ge126 2p": -0.38, "O148 1s": 0.01, "O137 1s": 0.11, "O147 1s": -0.35, "Ge115 2p": -0.03, "O167 1s": -0.16, "O156 1s": -0.29, "Ge119 2p": 0.01, "Ge129 2p": -0.16, "Ge117 2p": 0.12, "O141 1s": -0.02, "Ge92 2p": -1.27, "O170 1s": -0.16}}], "agreement_of_the_functionals_on_the_changes": {"margin": 0.1, "all methods": {"on_each_atom's_sign": {"agree": 3, "disagree": 0}, "on_each_pair's_order": {"agree": 3, "disagree": 0}}, "r²SCAN against HSE06": {"on_each_atom's_sign": {"agree": 3, "disagree": 0}, "on_each_pair's_order": {"agree": 3, "disagree": 0}, "mean_difference": 0.04, "mean_absolute_difference_as_percent_of_the_mean_size": 3.2, "mean_absolute_difference_in_changes_between_atoms_as_percent_of_their_mean_size": 2.8}, "PBEsol against HSE06": {"on_each_atom's_sign": {"agree": 2, "disagree": 0}, "on_each_pair's_order": {"agree": 1, "disagree": 0}, "mean_difference": 0.15, "mean_absolute_difference_as_percent_of_the_mean_size": 11.7, "mean_absolute_difference_in_changes_between_atoms_as_percent_of_their_mean_size": 11.7}}, "median minutes for one hole on 32 CPUs, with each functional starting from the last one's orbitals": {"PBEsol": 7.4, "r²SCAN": 12.6, "HSE06": 71.7}, "run_times": ["single points of the ground state in VASP, in PBEsol, then r²SCAN, then HSE06, 3 runs (193 to 194 atoms): 4,090 to 10,561 s each on 32 vCPUs (AMD EPYC, Intel Xeon).", "single points with a core hole in VASP, in PBEsol, then r²SCAN, then HSE06, 12 runs (193 to 194 atoms): 3,340 to 19,117 s each on 32 vCPUs (AMD EPYC, Intel Xeon).", "single points in VASP, with no result as it passed its time limit: 43,204 s on 32 vCPUs (AMD EPYC).", "single points with a core hole and no empty bands in VASP, from PBEsol's ground state, in PBEsol, then r²SCAN, then HSE06, 2 runs (193 atoms): 17,667 to 20,409 s each on 32 vCPUs (AMD EPYC).", "single points with a core hole and no empty bands in VASP, from PBEsol's ground state, in PBEsol, 2 runs (193 atoms): 688 to 823 s each on 32 vCPUs (AMD EPYC).", "single points with a core hole in VASP, in PBEsol, then r²SCAN (194 atoms): 2,468 s on 32 vCPUs (AMD EPYC)."]}